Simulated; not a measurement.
{"material": "amorphous SiO₂/largely crystalline HfO₂ with an oxide layer of 75% Nb and 25% Be", "family": "dipole layers between amorphous silica and largely crystalline hafnia", "design": {"dopant": "Nb", "codopant": "Be", "share": 25}, "added_cations_1e14_per_cm2": {"Be": 1.81, "Nb": 5.44}, "method": "Learned potentials made this structure. NEP89 quenched the two films, and PET-MAD relaxed them, and then, with every mass set to 25 u, melted the middle of the stack at 5000 K, held it at 3200 K for 4.5 ps, cooled it to 1400 K in 9 ps and then to 100 K, and relaxed it. r²SCAN at 500 eV (PAW, Γ point, dipole correction) then relaxed it for up to 12 steps, towards 0.12 eV/Å. Atoms tagged 0 stayed where the potentials put them, and those tagged 2 moved as one body. The undoped stacks' and crystalline oxides' values were calculated beforehand in the DFT code, with the same PAW files. A threshold shift is the vacuum step of a blank, which is the same stack with a layer of HfO₂, less this stack's.", "check_against_measurements": "This method missed its check: for six elements, differences between mean shifts were 0.32 V off, where 0.25 was allowed and predicting no change gives 0.44. That supports a large change's direction, and not its size. The other quantities are unchecked. No measured shift was compared for Be. No measured shift was compared for Nb.", "limits": "There is no silicon channel, gate metal or fixed charge, and the layer was put at the interface by hand. The potentials have no explicit long-range electrostatics. PET-MAD's energies favour large dipoles more than r²SCAN's do, so it probably exaggerates differences between layers. The slab's free faces can set its gap. The melt's height is fixed by an assumed volume for each oxide, which the added thickness mostly repeats.", "note": "This is one small glass. Its step scatters from glass to glass by 0.6 to 1.2 V, depending on the layer, so only the mean of many is a prediction. A state's shares are as the DFT code divides it among the atoms, and another division would give other shares.", "zero_of_the_shifts": "The blank only adds HfO₂ to HfO₂, which should shift nothing, yet its vacuum step lies 0.26 ± 0.05 V from that of the stack with no layer, for an unknown cause. So the zero of these shifts is unsure by about that much, and those from the blank were mostly more negative than the measured ones. This layer's mean shift is negative from the blank and positive from the stack with no layer, so the calculation doesn't show which way it moves a threshold.", "threshold_shift_of_all_cells_V": {"mean": -0.161, "standard_error": 0.064, "cells": 128, "mean_from_the_stack_with_no_layer": 0.104}, "r2SCAN": {"vacuum_step_hafnia_less_silica_eV": -0.609, "slab_gap_eV": 2.592, "highest_filled_state_shares": {"O": 0.95, "Si": 0.0, "Hf": 0.05, "Nb": 0.0, "Be": 0.0}, "lowest_empty_state_shares": {"O": 0.32, "Si": 0.02, "Hf": 0.01, "Nb": 0.66, "Be": 0.0}, "threshold_shift_V": -0.621, "largest_force_left_eV_per_angstrom": 0.085, "dopants": {"Be": {"effective_coordination_number": 3.38, "oxygen_bond_angstrom": 1.565, "share_of_its_oxygens_on_Si": 0.14, "share_of_its_oxygens_on_Hf": 0.71}, "Nb": {"effective_coordination_number": 4.41, "oxygen_bond_angstrom": 1.909, "share_of_its_oxygens_on_Si": 0.32, "share_of_its_oxygens_on_Hf": 0.6}}, "Si_O_Si_bridges": 43, "oxygens_on_one_Si": 10, "O_O_bonds": 0}, "structure_from_the_learned_potentials": {"cell_angstrom": [10.5, 10.5, 29.0], "elements": "O Si O O Si Si O O O O O Si O Si O Si O O Si O O O O Si Si O Si O Si O Si O O O Si Si O O Si O O O Si O Si O Si Si Si O O O Si Si O O O Si O O O O O O O Si O O O O O O O O O Hf Hf O O O O O O O O Hf O O O O O O O Hf O O O O O O Hf Hf O O O O Hf O Hf Hf O O O Hf Hf O O O O Hf O O O Hf O Hf O O O Hf Hf Hf O Hf O Hf O Hf Hf Hf Hf O O Hf O O O O Nb O O O O O O O Nb Nb O O O O O Be Nb Nb O Nb Be", "tags": "1000001100100110001011011011110010101011100100010011000011100010000010102122111222221221122212122111122111111221111212211121222222222211112211111111111111111111111111111", "positions_angstrom": [[8.353, 9.465, 9.47], [5.124, 1.172, 6.073], [5.323, 3.706, 8.411], [8.865, 1.651, 5.776], [7.66, 2.62, 6.295], [10.136, 1.412, 6.746], [7.17, 1.873, 14.167], [3.926, 0.354, 10.29], [8.237, 4.099, 6.043], [4.528, 6.225, 8.417], [9.96, 9.937, 12.178], [8.641, 9.618, 7.903], [7.549, 8.554, 5.052], [5.375, 0.616, 10.957], [3.143, 3.035, 11.837], [0.167, 6.698, 8.437], [8.772, 8.165, 7.201], [3.753, 8.69, 8.878], [2.901, 10.014, 9.298], [9.89, 0.076, 7.625], [9.524, 3.455, 10.174], [5.085, 1.198, 12.462], [0.75, 8.021, 7.641], [9.488, 7.053, 11.404], [0.471, 0.102, 11.123], [2.434, 0.303, 7.937], [7.238, 8.749, 10.396], [8.056, 7.834, 11.421], [2.272, 3.726, 10.656], [3.324, 4.558, 9.821], [5.025, 7.752, 8.462], [9.002, 6.321, 5.233], [6.14, 1.766, 10.126], [10.246, 2.674, 7.775], [8.369, 1.455, 15.245], [6.013, 2.256, 8.608], [10.304, 7.562, 12.691], [3.163, 4.462, 7.014], [10.477, 2.425, 9.373], [1.065, 4.618, 11.265], [6.335, 9.849, 11.17], [3.552, 1.296, 5.693], [1.809, 5.321, 6.712], [3.037, 10.35, 13.626], [9.44, 5.14, 6.261], [1.423, 5.681, 8.265], [2.34, 0.419, 6.327], [9.998, 4.231, 11.499], [8.935, 7.883, 5.593], [7.305, 10.165, 7.179], [1.593, 9.752, 10.258], [0.04, 0.23, 18.044], [4.047, 4.688, 8.406], [1.264, 8.144, 6.092], [5.156, 1.198, 7.711], [0.493, 4.634, 5.991], [6.221, 7.86, 9.53], [5.671, 1.3, 14.02], [10.153, 0.99, 10.041], [9.471, 5.82, 7.739], [0.996, 1.225, 5.921], [10.416, 8.448, 5.188], [9.868, 3.343, 12.874], [2.024, 6.709, 5.845], [6.22, 2.295, 5.583], [6.49, 9.203, 6.13], [7.465, 2.416, 7.899], [5.609, 8.139, 6.986], [10.243, 7.117, 9.946], [2.268, 9.375, 5.805], [1.562, 2.664, 9.658], [5.518, 10.246, 5.396], [4.434, 5.019, 23.898], [5.087, 2.621, 17.3], [6.918, 10.268, 22.131], [8.393, 3.268, 23.518], [9.22, 7.031, 19.904], [5.616, 8.4, 20.315], [2.015, 6.546, 16.918], [1.668, 3.265, 22.132], [4.436, 8.517, 23.895], [6.916, 3.269, 22.135], [9.641, 3.277, 21.93], [4.436, 1.518, 23.895], [1.353, 1.147, 12.051], [5.804, 5.019, 22.425], [4.394, 10.27, 21.938], [9.937, 3.578, 18.064], [5.637, 5.188, 20.297], [1.669, 6.765, 22.134], [1.994, 1.513, 23.945], [9.688, 1.52, 23.884], [8.277, 1.289, 19.493], [0.555, 5.016, 22.417], [2.817, 0.604, 19.311], [7.248, 8.519, 23.946], [1.993, 5.013, 23.947], [0.168, 1.626, 20.313], [2.503, 6.034, 19.325], [5.586, 1.325, 20.207], [1.076, 4.862, 18.318], [0.558, 8.514, 22.415], [4.39, 6.77, 21.94], [4.898, 6.369, 17.883], [8.386, 8.754, 19.633], [7.258, 3.469, 18.886], [6.566, 1.671, 18.517], [2.026, 9.341, 17.27], [6.4, 9.526, 16.368], [0.559, 1.514, 22.414], [7.249, 1.517, 23.945], [3.252, 8.489, 19.577], [2.104, 2.899, 17.608], [9.607, 10.357, 19.827], [4.307, 6.485, 16.05], [1.994, 8.516, 23.946], [4.419, 2.274, 14.479], [6.918, 6.768, 22.136], [1.671, 10.266, 22.129], [1.055, 6.655, 15.132], [10.42, 6.62, 18.338], [7.879, 8.804, 14.69], [9.687, 5.02, 23.891], [9.213, 3.256, 19.875], [9.689, 8.517, 23.886], [8.394, 6.766, 23.519], [4.389, 3.274, 21.94], [9.641, 6.769, 21.93], [7.247, 5.018, 23.948], [3.139, 3.264, 23.524], [8.395, 10.267, 23.516], [5.806, 1.518, 22.424], [9.644, 10.269, 21.93], [3.141, 10.264, 23.522], [0.424, 8.506, 20.171], [2.917, 9.356, 15.38], [4.584, 8.568, 16.242], [4.426, 6.704, 19.779], [3.14, 6.764, 23.524], [5.807, 8.519, 22.424], [4.571, 10.048, 19.84], [8.276, 5.288, 20.008], [0.355, 4.686, 20.179], [1.66, 7.848, 18.616], [0.81, 8.845, 14.89], [8.189, 5.129, 16.55], [2.924, 0.872, 16.271], [9.072, 5.511, 11.68], [3.637, 2.821, 16.29], [6.066, 6.371, 15.062], [0.264, 4.758, 16.081], [9.241, 2.823, 15.564], [3.547, 4.583, 15.787], [1.18, 5.134, 13.813], [9.558, 7.037, 15.036], [9.422, 0.404, 14.624], [0.358, 3.643, 14.466], [7.777, 6.715, 15.776], [7.368, 7.893, 17.125], [2.93, 7.405, 14.69], [5.644, 10.304, 18.07], [1.805, 2.448, 14.507], [5.51, 10.429, 14.796], [6.897, 4.759, 19.591], [9.644, 9.028, 13.956], [2.829, 1.597, 13.07], [7.562, 0.872, 16.566], [1.776, 0.847, 17.888], [9.307, 4.04, 16.706]]}, "structure_after_r2SCAN": {"cell_angstrom": [10.5, 10.5, 29.0], "elements": "O Si O O Si Si O O O O O Si O Si O Si O O Si O O O O Si Si O Si O Si O Si O O O Si Si O O Si O O O Si O Si O Si Si Si O O O Si Si O O O Si O O O O O O O Si O O O O O O O O O Hf Hf O O O O O O O O Hf O O O O O O O Hf O O O O O O Hf Hf O O O O Hf O Hf Hf O O O Hf Hf O O O O Hf O O O Hf O Hf O O O Hf Hf Hf O Hf O Hf O Hf Hf Hf Hf O O Hf O O O O Nb O O O O O O O Nb Nb O O O O O Be Nb Nb O Nb Be", "tags": "1000001100100110001011011011110010101011100100010011000011100010000010102122111222221221122212122111122111111221111212211121222222222211112211111111111111111111111111111", "positions_angstrom": [[8.357, 9.477, 9.467], [5.124, 1.172, 6.073], [5.323, 3.706, 8.411], [8.865, 1.651, 5.776], [7.66, 2.62, 6.295], [10.136, 1.412, 6.746], [7.298, 1.723, 14.128], [3.944, 0.356, 10.285], [8.237, 4.099, 6.043], [4.528, 6.225, 8.417], [10.03, 9.92, 12.143], [8.641, 9.618, 7.903], [7.549, 8.554, 5.052], [5.394, 0.605, 10.953], [3.161, 3.045, 11.878], [0.167, 6.698, 8.437], [8.772, 8.165, 7.201], [3.753, 8.69, 8.878], [2.915, 10.016, 9.296], [9.89, 0.076, 7.625], [9.572, 3.476, 10.177], [5.136, 1.158, 12.471], [0.75, 8.021, 7.641], [9.498, 7.056, 11.395], [0.532, 0.117, 11.116], [2.434, 0.303, 7.937], [7.25, 8.742, 10.386], [8.064, 7.821, 11.401], [2.312, 3.736, 10.687], [3.356, 4.562, 9.832], [5.025, 7.752, 8.462], [9.002, 6.321, 5.233], [6.149, 1.759, 10.121], [10.246, 2.674, 7.775], [8.562, 1.386, 15.168], [6.013, 2.256, 8.608], [10.348, 7.557, 12.656], [3.163, 4.462, 7.014], [10.517, 2.441, 9.376], [1.107, 4.664, 11.25], [6.346, 9.835, 11.158], [3.552, 1.296, 5.693], [1.809, 5.321, 6.712], [3.088, 10.313, 13.658], [9.44, 5.14, 6.261], [1.423, 5.681, 8.265], [2.34, 0.419, 6.327], [10.052, 4.25, 11.505], [8.935, 7.883, 5.593], [7.305, 10.165, 7.179], [1.616, 9.735, 10.24], [0.342, -0.248, 17.993], [4.047, 4.688, 8.406], [1.264, 8.144, 6.092], [5.156, 1.198, 7.711], [0.493, 4.634, 5.991], [6.232, 7.863, 9.512], [5.772, 1.201, 14.022], [10.204, 1.004, 10.039], [9.471, 5.82, 7.739], [0.996, 1.225, 5.921], [10.416, 8.448, 5.188], [9.972, 3.357, 12.869], [2.024, 6.709, 5.845], [6.22, 2.295, 5.583], [6.49, 9.203, 6.13], [7.465, 2.416, 7.899], [5.609, 8.139, 6.986], [10.24, 7.127, 9.932], [2.268, 9.375, 5.805], [1.599, 2.692, 9.661], [5.518, 10.246, 5.396], [4.917, 4.652, 23.823], [5.417, 2.322, 17.346], [7.401, 9.901, 22.056], [8.876, 2.901, 23.442], [9.651, 6.662, 19.871], [6.06, 8.053, 20.236], [2.372, 6.335, 16.886], [2.151, 2.898, 22.057], [4.919, 8.15, 23.82], [7.398, 2.902, 22.06], [10.124, 2.91, 21.855], [4.919, 1.151, 23.82], [1.45, 1.126, 12.035], [6.286, 4.652, 22.35], [4.877, 9.903, 21.863], [10.331, 3.266, 18.006], [6.07, 4.849, 20.192], [2.152, 6.398, 22.059], [2.477, 1.146, 23.87], [10.171, 1.153, 23.809], [8.693, 0.986, 19.508], [1.038, 4.648, 22.342], [3.241, 0.249, 19.304], [7.731, 8.152, 23.871], [2.476, 4.646, 23.872], [0.766, 1.232, 20.049], [2.931, 5.718, 19.258], [6.027, 0.974, 20.169], [1.494, 4.605, 18.285], [1.041, 8.147, 22.34], [4.873, 6.403, 21.864], [5.276, 6.198, 17.778], [8.774, 8.363, 19.609], [7.688, 3.148, 18.795], [6.965, 1.361, 18.482], [2.424, 9.104, 17.303], [6.688, 9.348, 16.235], [1.042, 1.147, 22.339], [7.732, 1.15, 23.87], [3.663, 8.15, 19.606], [2.475, 2.725, 17.824], [9.94, 9.964, 19.771], [4.567, 6.303, 15.993], [2.477, 8.149, 23.87], [4.554, 2.169, 14.535], [7.4, 6.401, 22.06], [2.154, 9.899, 22.054], [1.258, 6.591, 15.201], [10.822, 6.365, 18.291], [8.098, 8.821, 14.62], [10.17, 4.654, 23.816], [9.608, 2.95, 19.803], [10.172, 8.15, 23.811], [8.877, 6.399, 23.444], [4.872, 2.906, 21.865], [10.124, 6.402, 21.855], [7.73, 4.651, 23.873], [3.622, 2.897, 23.449], [8.878, 9.9, 23.44], [6.289, 1.15, 22.349], [10.127, 9.902, 21.855], [3.624, 9.897, 23.446], [0.829, 8.175, 20.149], [3.219, 9.267, 15.422], [4.891, 8.375, 16.156], [4.855, 6.374, 19.71], [3.623, 6.397, 23.449], [6.29, 8.152, 22.348], [5.004, 9.698, 19.778], [8.698, 4.922, 19.976], [0.761, 4.401, 20.132], [2.081, 7.597, 18.598], [0.965, 8.726, 14.931], [8.441, 4.953, 16.794], [3.02, 0.77, 16.379], [9.103, 5.516, 11.682], [3.912, 2.6, 16.435], [6.361, 6.139, 15.036], [0.49, 4.629, 16.099], [9.364, 2.787, 15.518], [3.83, 4.365, 15.924], [1.357, 5.11, 13.824], [9.706, 6.849, 15.04], [9.683, 0.414, 14.54], [0.513, 3.613, 14.446], [8.03, 6.443, 15.862], [7.683, 7.782, 17.059], [3.114, 7.321, 14.7], [6.031, 10.02, 18.014], [1.93, 2.391, 14.524], [5.576, 10.315, 14.784], [7.325, 4.437, 19.488], [9.842, 9.011, 13.942], [2.92, 1.549, 13.096], [7.823, 0.715, 16.482], [1.977, 0.668, 18.125], [9.585, 3.867, 16.765]]}, "run_times": ["melt and quench of 2 cells with the learned potential PET-MAD, 64 runs (169 atoms): 3,645 to 6,798 s each on 4 vCPUs (AMD EPYC).", "r²SCAN relaxation, 128 runs (169 atoms): 113 to 1,267 s each on 16 vCPUs (AMD EPYC, Intel Xeon).", "HSE06 single point, 4 runs (169 atoms): 490 to 841 s each on 16 vCPUs (AMD EPYC, Intel Xeon)."]}